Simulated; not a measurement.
{"formula": "Ba3CdPtO6", "space_group": "R-3c", "property": "orbital make-up of the electronic states", "method": {"name": "r²SCAN, with Löwdin's projections of the states", "program": "our DFT code", "known_error": "In our tests on 61 crystals, our DFT code and VASP agreed within 0.05 eV on a centre and 1 point on a share nine times in ten, but another choice of orbitals often changes a share by 10 to 60% of itself, and typically moves a centre by 0.1 eV, or by 0.3 for an early metal's d and 0.7 for a metal's p."}, "notes": ["Our DFT code projects the states on free atoms' orbitals, made orthogonal by Löwdin's method, and our own script averages over energy, so counts and shares are approximate.", "A shell's centre is the mean energy of the middle 80% of its filled states, over all its element's atoms, and its marks are the means around their 10% and 90% points. Its count includes its share of the bonds, so a formally empty shell has one too.", "What a shell has below the lowest energy that is counted, as in the 2s bands of N, O and F, is left out, so its count can be short.", "In our tests against measurement (in arXiv:1505.05245 and arXiv:2007.11150), r²SCAN put the d states of Zn and Cd 1.6 to 3.2 eV too high.", "Energies are from the valence-band top, and states are counted down to −12 eV, or −17 for Ba 5p and Cd 4d. A shell may have gaps between its marks, so its centre is a mean and needn't be a level. Weight in a distant band can pull a mark far out, and the centre too.", "The shares of the highest filled and the lowest empty state are means over any states that are degenerate with them. Those within 0.3 eV can differ, since a flatter band nearby can outweigh that state.", "The rest of the states lies in shells that aren't named, such as most elements' outer s, or in no orbital, as between the atoms. At the lowest empty state it is so large that the named shells are a poor description. Most metals' empty p shells aren't projected on, so their neighbours' counts and shares take in part of that weight.", "The empty d shell of Ba is projected on for the shares, and not for the counts.", "The d shell of Ba is wide enough to take in part of the neighbours' states, so its weight in the filled states can be too high.", "These states are calculated without spin–orbit coupling, which would split Ba 5p and Pt 5d.", "The remaining notes are on the crystal's structure and ground state.", "In our tests on compounds of Rh, Ir, Pd, Pt or Au with oxygen or a halogen, the gap in r²SCAN was typically 30 to 50% narrower than HSE06's, which may itself be too wide.", "With spin–orbit coupling a gap in r²SCAN is usually too narrow, so it needn't be nearer the real one than the gap without."], "values": {"filled_shells": {"Ba 5p": {"electrons_per_atom": 5.9, "centre_eV": -11.45, "lower_mark_eV": -11.9, "upper_mark_eV": -10.2}, "Cd 4d": {"electrons_per_atom": 9.9, "centre_eV": -7.36, "lower_mark_eV": -7.5, "upper_mark_eV": -6.3}, "Pt 5d": {"electrons_per_atom": 7.7, "centre_eV": -3.58, "lower_mark_eV": -5.4, "upper_mark_eV": -0.3}, "O 2p": {"electrons_per_atom": 5.2, "centre_eV": -2.51, "lower_mark_eV": -5.3, "upper_mark_eV": -0.8}}, "shares_within_0.3_eV_of_the_valence_band_top_percent": {"O 2p": 57, "Pt 5d": 35, "Ba 5d": 3, "Cd 4d": 1, "the rest": 4}, "shares_within_0.3_eV_of_the_conduction_band_bottom_percent": {"Pt 5d": 41, "O 2p": 37, "Ba 5d": 11, "the rest": 12}, "shares_of_the_highest_filled_state_percent": {"O 2p": 61, "Pt 5d": 33, "Ba 5d": 2, "Cd 4d": 2, "the rest": 3}, "shares_of_the_lowest_empty_state_percent": {"O 2p": 12, "Ba 5d": 9, "Pt 5d": 1, "the rest": 78}}, "structure": {"cell": {"a": 10.142, "c": 11.948}, "sites": [["Ba", "18e", 0.3609, 0, 0.25], ["Cd", "6a", 0, 0, 0.25], ["Pt", "6b", 0, 0, 0], ["O", "36f", 0.0164, 0.1668, 0.3937]], "relaxed_in": "r²SCAN", "starting_structure": "a guess, made by putting other elements into another crystal's structure, and relaxing or resizing it with learned potentials"}, "ground_state": {"method": "r²SCAN", "program": "our DFT code", "energy_above_hull_meV_per_atom": 0, "magnetic_order": "none"}, "notes_on_the_results": {"notes": ["The highest energy at which Ba 5p holds most of the states is −11.00 eV, and the next band begins 3.30 eV above that."]}, "run_times": {"this_property": ["Our DFT code, r²SCAN single point with density of states, 2 runs (22 atoms, 4×4×4 k-mesh, 8×8×8 k-mesh for the density of states): 37 to 41 s each on 16 vCPUs (Intel Xeon).", "Of these, the runs added for the analysis of the shells (methods run: r²SCAN) used 9.9 vCPU-minutes.", "Of these, the runs added for the analysis of the band edges (methods run: r²SCAN) used 11 vCPU-minutes.", "A calculation may also rest on runs that weren't added for it."]}}